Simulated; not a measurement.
{"formula": "CmBrCl2", "space_group": "Pm", "property": "band gap", "method": {"name": "HSE06, without phonons or spin–orbit coupling, but for the values that name the coupling", "program": "dft", "known_error": "We have no test on such magnets, and in our tests on four magnetic dioxides of actinides HSE06 missed the measured gap by 0.3 eV on average."}, "notes": ["Whether the gap is direct is judged in the zone of the magnetic cell, which is twice as large as the crystal's primitive cell and folds its bands.", "That is with the moments along c, and is only an estimate, since a magnet's band edges may be other states in the two methods.", "The remaining notes are on the crystal's structure and ground state.", "Nearly all the compounds of Cm from which the hull is built are copies of like elements' compounds, so a missing competing phase is likelier than usual.", "r²SCAN+rVV10 can choose the wrong magnetic order, or give one to a crystal that really has none."], "caution": "The crystal's structure or ground state is in some doubt; see the notes after the results.", "values": {"band_gap_eV": 5.05, "gap_type": "direct", "least_direct_gap_eV": 5.05, "band_gap_with_spin_orbit_eV": 4.72}, "structure": {"cell": {"a": 7.43, "b": 4.221, "c": 7.545, "beta": 118.51}, "sites": [["Cm", "1a", 0, 0, 0], ["Cm", "1b", 0.3299, 0.5, 0.6658], ["Br", "1a", 0.0256, 0, 0.4136], ["Br", "1a", 0.582, 0, 0.6098], ["Cl", "1a", 0.3634, 0, 0.937], ["Cl", "1b", 0.2637, 0.5, 0.2379], ["Cl", "1b", 0.7431, 0.5, 0.0146], ["Cl", "1b", 0.982, 0.5, 0.7386]], "relaxed_in": "r²SCAN+rVV10", "starting_structure": "a guess, made by putting other elements into another crystal's structure, with its cell estimated from like compounds, by learned potentials and a fit to DFT's volumes"}, "ground_state": {"method": "r²SCAN+rVV10", "program": "dft", "energy_above_hull_meV_per_atom": 7, "band_gap_eV": 3.54, "band_gap_with_spin_orbit_eV": 3.21, "magnetic_order": "antiferromagnetic"}, "notes_on_the_results": {"notes": ["The gap with spin–orbit coupling is HSE06's, less the 0.33 eV that the coupling takes from the gap in r²SCAN+rVV10 on this structure.", "The remaining notes are on the crystal's structure and ground state.", "Another structure of this formula, one built by analogy with a form of NdBrCl₂, in space group P2_1/m, lies 6 meV per atom below the crystal."]}, "run_times": {"this_property": ["HSE06 single point with band energies (16 atoms, 16 k-points, bands at 7 k-points, spin-polarised): 11 min on 16 vCPUs (Intel Xeon)."]}}